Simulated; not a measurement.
{"formula": "Ba8IrAg2Au", "space_group": "P2/m", "property": "relaxed structure and formation energy", "method": {"name": "r²SCAN", "program": "our DFT code", "known_error": "On alloys and other crystals with few anions or none in our tests, it missed measured formation enthalpies by 0.05 eV per atom and volumes by 1.5% on average. Its competing phases and elements may have used any of our builds. Put on one zero, their energies agreed within 0.13 meV per atom in nine of ten, but about one magnetic run in fifty ended in another state."}, "notes": ["A learned potential took the relaxation's first steps, and DFT finished it. No distortion of lower symmetry was looked for, except any that an order of spins or orbitals brings, so the crystal may be unstable against one.", "The values with spin–orbit coupling rest on a further run, with no atom moved. All the others leave it out. In our tests on six compounds, our DFT code and VASP differed by 0.01 eV per atom on average in the coupling's effect on the formation energy.", "The hull is built from a list of measured and predicted phases of these elements, in the same method. Most of those were relaxed by a learned potential and then loosely by DFT, which in a few left the potential's cell as it was.", "In our tests the cohesive energies of 22 transition metals missed by 0.4 eV per atom on average, and a compound carries its elements' errors in proportion.", "The states at the Fermi level are averaged over about 0.1 eV.", "A label such as Ba1 counts that element's sites, in the structure's order.", "The formation energy is relative to bcc Ba, fcc Ir, fcc Ag and fcc Au.", "Our list of phases has no other structure of this formula, so none was compared."], "values": {"formation_energy_eV_per_atom": -0.293, "energy_above_hull_meV_per_atom": 25, "cohesive_energy_eV_per_atom": 3.01, "band_gap_eV": 0.0, "states_at_fermi_level_per_eV_per_atom": 0.68, "unenhanced_sommerfeld_coefficient_mJ_per_K2_per_mol_of_atoms": 1.6, "density_g_per_cm3": 4.87, "volume_Å3_per_atom": 48.36, "magnetic_order": "none", "formation_energy_with_spin_orbit_eV_per_atom": -0.281, "band_gap_with_spin_orbit_eV": 0.0, "states_at_fermi_level_with_spin_orbit_per_eV_per_atom": 0.67, "dimensions_of_bonding": 3, "is_polar": false, "nearest_neighbours_Å": {"Ba–Ir": 3.05, "Ba–Au": 3.27, "Ba–Ag": 3.34}, "neighbours": {"Ba1": "1 Ir at 3.05 Å and 2 Ag at 3.38 Å", "Ba2": "1 Au at 3.27 Å and 2 Ag at 3.34 Å", "Ba3": "1 Ir at 3.08 Å, 1 Au at 3.31 Å and 1 Ag at 3.41 Å", "Ir": "6 Ba (2 at 3.05 and 4 at 3.08 Å) [octahedron, angles 86 to 94°]", "Ag": "6 Ba (2 at 3.34, 2 at 3.38 and 2 at 3.41 Å) [octahedron, angles 84 to 93°]", "Au": "6 Ba (2 at 3.27 and 4 at 3.31 Å) [octahedron, angles 79 to 101°]"}, "lowest_mixture_of_other_formulas": [{"formula": "BaAg", "space_group": "Pnma", "share_of_atoms": 0.333, "formation_energy_eV_per_atom": -0.267, "structure_is_from": "the Materials Project"}, {"formula": "Ba4Ir", "space_group": "Cmmm", "share_of_atoms": 0.312, "formation_energy_eV_per_atom": -0.211, "structure_is_from": "OQMD"}, {"formula": "Ba3Au2", "space_group": "R-3", "share_of_atoms": 0.208, "formation_energy_eV_per_atom": -0.657, "structure_is_from": "the Materials Project"}, {"formula": "Ba6Ir", "space_group": "Pnma", "share_of_atoms": 0.146, "formation_energy_eV_per_atom": -0.181, "structure_is_from": "Alexandria"}], "energy_above_that_mixture_meV_per_atom": 25}, "structure": {"cell": {"a": 7.706, "b": 9.605, "c": 7.84, "beta": 90.13}, "sites": [["Ba", "2m", 0.2597, 0, 0.2947], ["Ba", "2n", 0.2795, 0.5, 0.3139], ["Ba", "4o", 0.2073, 0.2336, 0.8256], ["Ir", "1a", 0, 0, 0], ["Ag", "2l", 0.5, 0.2425, 0.5], ["Au", "1b", 0, 0.5, 0]], "relaxed_in": "r²SCAN", "before_relaxation": {"source": "a calculated one from the Alexandria database", "space_group": "P2/m", "cell": {"a": 7.685, "b": 9.63, "c": 7.937, "beta": 90.02}, "sites": [["Ba", "2m", 0.2441, 0, 0.31], ["Ba", "2n", 0.2632, 0.5, 0.3271], ["Ba", "4o", 0.2226, 0.2342, 0.8382], ["Ir", "1a", 0, 0, 0], ["Ag", "2l", 0.5, 0.243, 0.5], ["Au", "1b", 0, 0.5, 0]]}}, "notes_on_the_results": {"notes": ["No lower state came from starting with parallel spins."]}, "run_times": {"relaxation_and_ground_state": ["The learned potential PET-MAD, first guess at the structure, which DFT may not use (12 atoms): 9 s on 4 vCPUs (AMD EPYC).", "Our DFT code, r²SCAN single point, 2 runs (12 atoms): 23 s (60 k-points, light settings) and 74 s (3×3×3 k-mesh, spin-polarised) on 4 vCPUs (AMD EPYC).", "Our DFT code, r²SCAN single point, 2 runs (12 atoms, 60 k-points, spin-polarised, light settings): 20 to 25 s each on 16 vCPUs (AMD EPYC).", "Our DFT code, r²SCAN relaxation, 3 runs (12 atoms): from 17 s (72 k-points, 2 steps) to 29 s (150 k-points, 4 steps) on 16 vCPUs (AMD EPYC), summing to 72 s.", "Our DFT code, r²SCAN single point with band energies (12 atoms, 72 k-points, bands at 138 k-points): 23 s on 16 vCPUs (AMD EPYC).", "Our DFT code, r²SCAN single point with density of states (12 atoms, 36 k-points, 288-point k-mesh for the density of states): 16 s on 16 vCPUs (AMD EPYC).", "Our DFT code, r²SCAN+SOC single point with density of states (12 atoms, 36 k-points, 288-point k-mesh for the density of states): 92 s on 16 vCPUs (AMD EPYC).", "Together these used 73 vCPU-minutes."]}}